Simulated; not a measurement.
{"material": "Pm-3m TiRe(100) on Pm-3m SrMg(100)", "family": "joints between two conductors", "design": {"substrate": "SrMg", "film": "TiRe", "fit": 1}, "method": "One abrupt interface between two stoichiometric slabs in vacuum, at 0 K, with the film strained to the substrate. Indices are on the axes of each space group's standard setting. Each crystal was relaxed beforehand in r²SCAN+rVV10 in VASP. The learned potential PET-MAD ranked its faces and endings, and with D3 chose the arrangement, and but for magnetic metals and some other magnets set the film's thinning and inner displacements and each slab's far face, which DFT holds as they are. r²SCAN+rVV10 in our DFT code (PAW, 480 eV, dipole correction) relaxed up to 6 Å on each side of the interface, and the same atoms of each slab alone, for up to three pairs of endings. The values are those of the pair with the highest work of separation less the cost of its two cuts, which is the potential's less what the bare slabs gain in DFT.", "check_against_measurements": {"summary": "The works were compared with published values for 30 pairs. The 6 pairs of solid elements, whose values rest on estimated surface energies, were 0.27 J/m² off (root mean square), but the 24 of a metal on a carbide, nitride or boride, mostly measured as liquid drops and then raised by 28% (the median by which the solid metals' calculated surface energies exceed their liquids' measured surface tensions), were 1.3 J/m² too high on average, and their differences hardly beat predicting none (1.15 against 1.26 J/m²). The work functions of 41 faces, nearly all of elements, were 0.31 eV off, and 0.11 eV too low on average. Works between other compounds, and the distance, are unchecked. About a fifth of the library was added after this comparison: most of its magnets, ordered alloys and semimetals, every crystal of over 24 atoms, and those with Pr, Nd or a noble gas.", "properties": {"work of separation": {"bar": "missed, with an error in a change of 1.18 J/m², against a bar of 0.45 and 1.44 for predicting no change", "least_change_taken_as_resolved": "1.45 J/m²"}, "contact potential": {"bar": "missed, with an error in a change of 0.41 eV, against a bar of 0.30 and 0.82 for predicting no change", "least_change_taken_as_resolved": "0.45 eV"}}}, "warnings": ["Nothing tests how far the two crystals would react in time, or whether this interface could be grown. Other faces, endings or oxygen contents can give very different values."], "caution": "Some of these results are doubtful; see the notes after them.", "substrate": {"formula": "SrMg", "space_group": "Pm-3m", "lattice_lengths_A": [4.179, 4.179, 4.179], "face": "(100)", "cells_in_the_ending": 1, "outer_planes_before_relaxing": "Mg, Sr at 2.1 Å", "on_the_relaxed_bare_face": "each element's outermost atom lies at a depth of 0.0 Å for Mg and 2.0 Å for Sr", "bare_work_function_eV": 3.42}, "film": {"formula": "TiRe", "space_group": "Pm-3m", "lattice_lengths_A": [3.097, 3.097, 3.097], "face": "(100)", "cells_in_the_ending": 1, "outer_planes_before_relaxing": "Re, Ti at 1.5 Å", "on_the_relaxed_bare_face": "each element's outermost atom lies at a depth of 0.0 Å for Re and 1.4 Å for Ti", "note": "The lattice lengths are the unstrained crystal's, and the bare levels the strained film's.", "bare_work_function_eV": 4.8}, "fit": "9 cells of TiRe(100) on 5 of SrMg(100), with [001] along [012], in 87.3 Å² and 102 atoms; the film is strained by +0.6% and +0.6% in the plane and −0.6% along its normal", "values": {"work_of_separation_J_per_m2": 3.19, "shortest_distance_across_A": 2.65, "contact_potential_eV": 1.38}, "standard_errors": {}, "definitions": {"work_of_separation_J_per_m2": "The energy to part the interface into two relaxed slabs, with the film still strained.", "shortest_distance_across_A": "The shortest distance between an atom of the substrate and one of the film.", "contact_potential_eV": "The film's work function less the substrate's, on the bare faces that join."}, "search": ["the learned potential PET-MAD, with D3's dispersion, relaxed 32 placings of 4 pairs of endings, and has a work of separation of 3.34 J/m² for this one", "SrMg ends, before relaxing and in one cell of its face, in Mg, Sr at 2.1 Å", "TiRe ends, before relaxing and in one cell of its face, in Re, Ti at 1.5 Å"], "other_endings": ["in the same DFT with SrMg ending in Sr, Mg at 2.1 Å, which ranks 0.97 J/m² behind: contact potential +2.02 eV and work of separation 2.23 J/m², with a bare work function of 2.79 eV for SrMg and Re–Sr nearest across (its joined cell's furthest atom, of Re, moved 0.66 Å)"], "bonding": "shortest distance across 2.65 Å (Re–Mg, the film's atom first); contacts within 1.17 times their covalent radii and 0.7 Å of both atoms' shortest: Re–Mg 22.9 per nm² at 2.65–3.01 Å, Ti–Mg 5.7 per nm² at 3.08–3.25 Å, Re–Sr 3.4 per nm² at 3.28–3.51 Å", "structure": {"cell_A": [[4.179, 8.358, 0.0], [-8.358, 4.179, 0.0], [0.0, 0.0, 35.84]], "symbols": "Sr Mg Sr Mg Sr Mg Sr Mg Sr Mg Sr Mg Sr Mg Sr Mg Sr Mg Sr Mg Sr Mg Sr Mg Sr Mg Sr Mg Sr Mg Ti Re Ti Re Ti Re Ti Re Ti Re Ti Re Ti Re Ti Re Ti Re Ti Re Ti Re Ti Re Ti Re Ti Re Ti Re Ti Re Ti Re Ti Re Ti Re Ti Re Ti Re Ti Re Ti Re Ti Re Ti Re Ti Re Ti Re Ti Re Ti Re Ti Re Ti Re Ti Re Ti Re Ti Re Ti Re Ti Re", "substrate_atoms": 30, "positions_from_the_learned_potential_A": [[-4.18, 4.18, 6.76], [-2.09, 6.27, 8.83], [-4.18, 4.18, 10.89], [-2.22, 6.22, 13.17], [-3.89, 3.69, 15.02], [-2.5, 5.92, 16.79], [-4.18, 8.36, 6.76], [-2.09, 10.45, 8.83], [-4.18, 8.36, 10.89], [-2.04, 10.47, 12.86], [-4.05, 8.98, 15.42], [-6.45, 3.41, 16.88], [-0.0, 0.01, 6.76], [-6.27, 6.27, 8.83], [4.18, 8.36, 10.89], [-5.89, 6.4, 13.23], [0.04, 0.19, 14.61], [-5.56, 6.32, 16.71], [-0.0, 4.18, 6.76], [2.09, 6.27, 8.83], [-0.0, 4.18, 10.89], [1.91, 6.27, 13.15], [0.1, 3.98, 15.71], [1.85, 6.65, 16.76], [-0.0, 8.36, 6.76], [-2.09, 2.09, 8.83], [-0.0, 8.36, 10.89], [-2.14, 2.01, 12.83], [-0.46, 8.35, 15.27], [-1.83, 1.32, 16.88], [0.12, 3.88, 29.08], [2.21, 4.57, 27.73], [0.13, 3.88, 26.09], [2.21, 4.57, 24.58], [0.12, 3.87, 23.01], [2.18, 4.54, 21.45], [0.14, 3.87, 19.83], [-5.9, 8.62, 18.34], [1.52, 6.66, 29.08], [3.61, 7.36, 27.73], [1.52, 6.67, 26.09], [3.61, 7.36, 24.58], [1.53, 6.66, 23.04], [3.62, 7.41, 21.47], [1.58, 6.64, 19.95], [-4.53, 11.79, 18.34], [-1.27, 1.09, 29.08], [0.82, 1.79, 27.73], [-1.27, 1.09, 26.09], [0.82, 1.79, 24.58], [-1.26, 1.1, 23.02], [0.8, 1.79, 21.41], [-1.34, 1.14, 19.92], [0.61, 1.46, 18.28], [-5.45, 6.66, 29.08], [-3.36, 7.36, 27.73], [-5.45, 6.67, 26.09], [-3.36, 7.36, 24.58], [-5.47, 6.65, 23.02], [-3.43, 7.36, 21.52], [-5.5, 6.6, 19.91], [-3.56, 7.78, 18.4], [-4.05, 9.45, 29.08], [-1.97, 10.14, 27.73], [-4.05, 9.45, 26.09], [-1.97, 10.15, 24.58], [-4.07, 9.46, 23.07], [-1.96, 10.16, 21.54], [-4.07, 9.53, 20.1], [-1.86, 9.68, 18.43], [-6.84, 3.88, 29.08], [-4.75, 4.57, 27.73], [-6.84, 3.88, 26.09], [-4.75, 4.57, 24.58], [-6.84, 3.89, 23.03], [-4.74, 4.57, 21.45], [-6.76, 3.81, 19.95], [-4.4, 4.43, 18.38], [-2.66, 5.27, 29.08], [-0.57, 5.97, 27.73], [-2.66, 5.27, 26.09], [-0.57, 5.97, 24.58], [-2.66, 5.26, 23.03], [-0.53, 5.92, 21.49], [-2.62, 5.4, 19.97], [-0.36, 6.2, 18.41], [-1.27, 8.06, 29.08], [0.82, 8.75, 27.73], [-1.27, 8.06, 26.09], [0.82, 8.75, 24.58], [-1.27, 8.05, 23.09], [0.84, 8.74, 21.5], [-1.32, 8.01, 20.21], [0.38, 8.57, 18.41], [-4.05, 2.48, 29.08], [-1.97, 3.18, 27.73], [-4.05, 2.49, 26.09], [-1.97, 3.18, 24.58], [-4.04, 2.49, 23.04], [-1.94, 3.21, 21.43], [-4.05, 2.46, 20.01], [-2.17, 3.52, 18.36]], "relaxed_positions_A": [[-4.18, 4.18, 6.76], [-2.09, 6.27, 8.83], [-4.18, 4.18, 10.89], [-2.24, 6.19, 13.22], [-3.92, 3.66, 15.08], [-2.51, 5.9, 16.81], [-4.18, 8.36, 6.76], [-2.09, 10.45, 8.83], [-4.18, 8.36, 10.89], [-2.04, 10.46, 12.87], [-4.05, 9.02, 15.48], [-6.47, 3.5, 16.94], [-0.0, 0.01, 6.76], [-6.27, 6.27, 8.83], [4.18, 8.36, 10.89], [-5.81, 6.43, 13.31], [0.04, 0.18, 14.6], [-5.55, 6.33, 16.75], [-0.0, 4.18, 6.76], [2.09, 6.27, 8.83], [-0.0, 4.18, 10.89], [1.88, 6.27, 13.19], [0.09, 3.98, 15.65], [1.83, 6.66, 16.79], [-0.0, 8.36, 6.76], [-2.09, 2.09, 8.83], [-0.0, 8.36, 10.89], [-2.17, 2.0, 12.86], [-0.49, 8.36, 15.31], [-1.83, 1.3, 16.92], [0.13, 3.89, 29.11], [2.22, 4.58, 27.76], [0.13, 3.89, 26.12], [2.22, 4.58, 24.6], [0.14, 3.88, 23.03], [2.2, 4.55, 21.48], [0.16, 3.89, 19.88], [-5.93, 8.61, 18.41], [1.52, 6.67, 29.11], [3.61, 7.37, 27.76], [1.53, 6.68, 26.12], [3.61, 7.37, 24.6], [1.53, 6.67, 23.06], [3.62, 7.42, 21.51], [1.59, 6.64, 19.98], [-4.54, 11.78, 18.4], [-1.26, 1.1, 29.11], [0.83, 1.8, 27.76], [-1.26, 1.1, 26.12], [0.83, 1.8, 24.6], [-1.26, 1.11, 23.04], [0.81, 1.79, 21.45], [-1.33, 1.13, 19.96], [0.59, 1.52, 18.35], [-5.44, 6.67, 29.11], [-3.35, 7.37, 27.76], [-5.44, 6.68, 26.12], [-3.35, 7.37, 24.6], [-5.46, 6.66, 23.05], [-3.41, 7.37, 21.54], [-5.49, 6.6, 19.94], [-3.55, 7.78, 18.47], [-4.05, 9.46, 29.11], [-1.96, 10.15, 27.76], [-4.05, 9.46, 26.12], [-1.96, 10.15, 24.6], [-4.06, 9.47, 23.08], [-1.95, 10.15, 21.54], [-4.08, 9.54, 20.11], [-1.9, 9.72, 18.45], [-6.83, 3.89, 29.11], [-4.75, 4.58, 27.76], [-6.83, 3.89, 26.12], [-4.74, 4.58, 24.6], [-6.83, 3.89, 23.05], [-4.73, 4.58, 21.49], [-6.77, 3.84, 19.99], [-4.39, 4.41, 18.45], [-2.65, 5.28, 29.11], [-0.57, 5.98, 27.76], [-2.65, 5.28, 26.12], [-0.57, 5.98, 24.6], [-2.65, 5.27, 23.06], [-0.52, 5.95, 21.52], [-2.61, 5.39, 20.01], [-0.36, 6.17, 18.47], [-1.26, 8.06, 29.11], [0.83, 8.76, 27.76], [-1.26, 8.07, 26.12], [0.83, 8.76, 24.6], [-1.26, 8.06, 23.1], [0.83, 8.75, 21.51], [-1.32, 8.0, 20.2], [0.36, 8.57, 18.48], [-4.05, 2.49, 29.11], [-1.96, 3.19, 27.76], [-4.05, 2.5, 26.12], [-1.96, 3.19, 24.6], [-4.04, 2.49, 23.07], [-1.94, 3.22, 21.47], [-4.03, 2.47, 20.05], [-2.1, 3.53, 18.41]], "largest_force_eV_per_A": 0.054}, "notes_on_the_results": {"warnings": ["The joined cell has rearranged, moving an atom of Mg in SrMg by 1.4 Å, and another search could end elsewhere.", "In the joined cell, through much of the slab of SrMg, some distances between neighbours have changed by about 0.4 Å beyond any strain, so it may no longer have the structure that is named."]}, "run_times": ["structure search with the learned potential PET-MAD and D3 (102 atoms): 200 s on 16 vCPUs (AMD EPYC).", "r²SCAN+rVV10 relaxation of a slab in our DFT code, 3 runs (30 to 102 atoms): 73 to 1,242 s each on 16 vCPUs (AMD EPYC, Intel Xeon).", "r²SCAN+rVV10 single point of a slab in our DFT code, 3 runs (30 to 102 atoms): 68 to 1,939 s each on 16 vCPUs (AMD EPYC, Intel Xeon).", "r²SCAN+rVV10 relaxation of a slab in our DFT code, 2 runs (72 to 102 atoms): 108 to 364 s each on 16 vCPUs (AMD EPYC, Intel Xeon).", "r²SCAN+rVV10 single point of a slab in our DFT code, 2 runs (72 to 102 atoms): 156 to 512 s each on 16 vCPUs (Intel Xeon)."]}